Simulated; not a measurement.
{"formula": "LaCuSe2", "space_group": "P2_1/c", "property": "lattice thermal conductivity", "of": {"temperature_K": 300}, "method": {"name": "the phonons' Boltzmann equation with three-phonon, four-phonon and isotope scattering, and wave-like tunnelling between branches, on forces from r²SCAN", "program": "The DFT code, phono3py 4.13 and FourPhonon 1.3, with our own scripts for the force constants", "known_error": "In our test of r²SCAN near 300 K on 7 crystals with such strongly damped phonons, it was typically a factor of 1.4 from the measured value, and mostly too low."}, "notes": ["The conductivity is a mean over directions, for the perfect lattice as it is at 0 K, whether or not that survives to this temperature.", "The force constants were fitted to the forces in 86 randomly displaced supercells, with Born charges found by perturbation theory with r²SCAN.", "The strongest bonds set the cubic forces' share, which says little of a loosely held atom.", "The carriers' medians are weighted by the heat that each mode carries, and that of the free path needn't be the product of the other two. These medians follow whichever modes still carry the heat, so more scattering can raise them.", "Branches are counted from the lowest at each wavevector.", "The phonons' mesh has 441 wavevectors, and a listed mode's share of the heat is that of all its equivalent wavevectors together. The modes nearest Γ also stand for the longer waves that the mesh misses, so their shares, and those of the lowest frequencies, depend on the mesh. The four-phonon rates are sampled at random, so the lifetime and share of a mode that is scattered mostly that way can be far off.", "Tunnelling between branches is in the conductivity, and is left out of the shares of the heat and of the medians.", "The grains' walls are taken to scatter every phonon. The values by axis within one grain have the bulk crystal's tunnelling.", "An element's sites are numbered in the order in which the structure lists them.", "Wavevectors q are in the reciprocal axes of the conventional cell.", "The remaining notes are on the crystal's structure and ground state.", "r²SCAN puts Cu's and Ag's filled d levels too high, so such a compound's gap is typically 0.6 to 1.1 eV too narrow, and can close."], "caution": "Some of these results are doubtful; see the notes after them.", "values": {"conductivity_W_per_m_K": 1.3, "conductivity_by_axis_W_per_m_K": {"a": 1.2, "b": 1.4, "c": 1.2}, "principal_conductivities_W_per_m_K": [1.2, 1.2, 1.4], "isotopically_pure_conductivity_W_per_m_K": 1.3, "conductivity_in_100_nm_grains_W_per_m_K": 0.98, "conductivity_by_axis_within_one_100_nm_grain_W_per_m_K": {"a": 0.87, "b": 1.1, "c": 0.94}, "frequency_below_which_heat_is_carried_in_100_nm_grains_cm-1": {"50%": 38, "90%": 112}, "percent_of_heat_by_the_lowest_three_branches_in_100_nm_grains": 79, "lattice_thermal_diffusivity_mm2_per_s": 0.73, "isochoric_heat_capacity_MJ_per_m3_K": 1.72, "heat_carriers": {"median_free_path_nm": 22, "median_speed_km_per_s": 2.1, "median_lifetime_ps": 10, "percent_of_heat_capacity_that_carries_half_the_heat": 0.56}, "frequency_below_which_heat_is_carried_cm-1": {"50%": 35, "90%": 93}, "percent_of_heat_by_frequency_cm-1": {"0 to 20": 19, "20 to 40": 45, "40 to 60": 22, "60 to 80": 2, "80 to 100": 2, "100 to 120": 4, "120 to 140": 2, "over 140": 3}, "percent_of_heat_by_branch": {"1": 31, "2": 26, "3": 28, "4": 2, "5": 0, "6": 0, "7 to 48": 13}, "modes_that_carry_the_most_heat": [{"branch": 3, "at": "q = (1/9, 0, 0)", "equivalent_wavevectors": 2, "frequency_cm-1": 20, "speed_km_per_s": 3.6, "lifetime_ps": 57, "percent_of_heat": 5.5}, {"branch": 3, "at": "q = (1/9, 1/7, 0)", "equivalent_wavevectors": 4, "frequency_cm-1": 35, "speed_km_per_s": 3.9, "lifetime_ps": 15, "percent_of_heat": 3.3}, {"branch": 3, "at": "q = (0, 1/7, 0)", "equivalent_wavevectors": 2, "frequency_cm-1": 28, "speed_km_per_s": 4.3, "lifetime_ps": 18, "percent_of_heat": 3.1}, {"branch": 3, "at": "q = (1/9, 0, −1/7)", "equivalent_wavevectors": 2, "frequency_cm-1": 31, "speed_km_per_s": 3.7, "lifetime_ps": 24, "percent_of_heat": 2.8}, {"branch": 1, "at": "q = (0, 0, 1/7)", "equivalent_wavevectors": 2, "frequency_cm-1": 14, "speed_km_per_s": 2.1, "lifetime_ps": 56, "percent_of_heat": 2.4}, {"branch": 1, "at": "q = (1/9, 0, 0)", "equivalent_wavevectors": 2, "frequency_cm-1": 11, "speed_km_per_s": 2.1, "lifetime_ps": 66, "percent_of_heat": 2.1}, {"branch": 2, "at": "q = (0, 1/7, 1/7)", "equivalent_wavevectors": 4, "frequency_cm-1": 21, "speed_km_per_s": 2.2, "lifetime_ps": 26, "percent_of_heat": 2.0}, {"branch": 3, "at": "q = (0, 0, 1/7)", "equivalent_wavevectors": 2, "frequency_cm-1": 26, "speed_km_per_s": 3.9, "lifetime_ps": 13, "percent_of_heat": 1.9}], "heat_capacity_weighted_anharmonic_linewidth_percent_of_frequency": 5.7, "cubic_forces_at_classical_thermal_displacements_percent_of_harmonic": 21, "four_phonon_percent_of_heat_carrying_phonons_scattering": 17, "tunnelling_percent_of_conductivity": 17}, "structure": {"cell": {"a": 6.853, "b": 7.596, "c": 7.24, "beta": 97.26}, "sites": [["La", "4e", 0.191, 0.0503, 0.2999], ["Cu", "4e", 0.4314, 0.6571, 0.452], ["Se", "4e", 0.0901, 0.7249, 0.4985], ["Se", "4e", 0.4088, 0.1144, 0.7229]], "relaxed_in": "r²SCAN", "starting_structure": "a measured one from the Crystallography Open Database"}, "ground_state": {"method": "r²SCAN", "program": "dft", "energy_above_hull_meV_per_atom": 0, "magnetic_order": "none"}, "notes_on_the_results": {"notes": ["The direction of the lowest principal value lies 38° from the normal to a and b.", "The conductivity would be 20% higher without four-phonon scattering, and unchanged in the relaxation-time approximation.", "Our own correction for the longest sound waves, which phono3py's mesh samples poorly, gives 13% of the conductivity.", "Tunnelling isn't calculated again for the mean values without four-phonon scattering, with one isotope of each element and in grains, but is held at 0.22 W/(m K).", "By the fitted force constants, the lowest optical mode at Γ is 57 cm⁻¹, with 79% of its kinetic energy on Cu and 15% on Se (11% on Se2); and the lowest mode of the waves that double the cell, at q = (1/2, 0, 0), is 44 cm⁻¹, moving the atoms mostly along c, with 59% of its kinetic energy on La and 32% on Se (30% on Se1).", "At 300 K its phonons are strongly damped. Heat then also shifts their frequencies, which is left out, and can change the value by a third or more.", "A separate calculation of its harmonic spectrum, by frozen waves, found no imaginary mode at its own wavevectors."]}, "run_times": {"this_property": ["Drawing of randomly displaced supercells: 2 s on 4 vCPUs (AMD EPYC).", "r²SCAN single point, 90 runs: from 16 s (48 atoms, 6 k-points) to 98 s (80 atoms, 12 k-points) on 16 vCPUs, summing to 52 min.", "r²SCAN DFPT permittivity and Born charges with their ground state (16 atoms, 60 k-points, further k-points of its own for the field's response): 2.5 min on 16 vCPUs (AMD EPYC).", "phono3py and FourPhonon, phonon Boltzmann transport with three-phonon scattering and randomly sampled four-phonon processes, after a fit of force constants to given forces (16 atoms, 441 three-phonon q-points): 5.0 min on 16 vCPUs (AMD EPYC).", "Together these used 16 vCPU-hours."]}}